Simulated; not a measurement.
{"formula": "ZnSO4", "space_group": "F-43m", "property": "surface energy and band edges", "of": {"face": "(2 1 0)", "terminations": ["O, with Zn at 0.26 Å beneath it as cut", "O, with S at 0.38 Å beneath it as cut"]}, "method": {"name": "r²SCAN on a slab", "program": "dft"}, "notes": ["The cut breaks 4.4 Zn–O (1.91 Å) and 1.5 S–O (1.46 Å) bonds per nm², for the two new faces together.", "The slab's two sides differ, so its energy and stress are their means, and any pair of numbers is in the order of the terminations.", "The slab is bare and stoichiometric. A learned potential (PET-OMat) chose its cut and starting positions, from which r²SCAN relaxed it, with its middle held.", "The remaining notes are on the crystal's structure and ground state.", "A real form can lie above another if it is made at high pressure or temperature. DFT can also misrank two forms, as r²SCAN puts rutile above anatase, and hcp Co above bcc.", "The gap in r²SCAN is typically 20 to 30% too narrow, by our tests."], "caution": "Some of these results are doubtful; see the notes after them.", "values": {"mean_surface_energy_J_per_m2": null, "ionisation_energy_eV": null, "electron_affinity_eV": null}, "structure": {"cell": {"a": 7.789}, "sites": [["Zn", "4a", 0, 0, 0], ["S", "4c", 0.25, 0.25, 0.25], ["O", "16e", 0.1414, 0.1414, 0.1414]], "relaxed_in": "r²SCAN", "starting_structure": "a calculated one from the Materials Project", "slab": {"atoms": 54, "thickness_A": 15.7, "surface_cell": {"a": 7.79, "b": 9.54, "gamma": 114.1}}}, "ground_state": {"method": "r²SCAN", "program": "dft", "energy_above_hull_meV_per_atom": 97, "magnetic_order": "none"}, "notes_on_the_results": {"notes": ["More than 3.5 Å below the face, neighbouring atoms move 0.5 Å against each other as the slab relaxes, so it may no longer be a piece of this crystal. So its figures are unreliable, and none is given as a value.", "The remaining notes are on the crystal's structure and ground state.", "The crystal lies 97 meV per atom above another structure of this formula, one built by analogy with a form of MgSO₄, in space group Cmcm.", "Another structure of this formula, a measured one (COD 9009831) in space group Pnma, lies 94 meV per atom below the crystal."], "on_the_method": {"known_error": "None applies, since it gives no value."}}, "run_times": {"this_property": ["The learned potential PET-OMat, first guess at the structure, which DFT may not use (6 atoms): 11 s on 4 vCPUs (AMD EPYC).", "The learned potential PET-OMat, screening and relaxations of candidate slabs, 2 runs (at most 128 atoms): 3.9 min (1 face) and 7.1 min (7 faces) on 16 vCPUs (AMD EPYC).", "r²SCAN single point, 7 runs: from 20 s (6 atoms, 1,596 k-points) to 3.2 min (54 atoms, 42 k-points, cell with vacuum) on 16 vCPUs (AMD EPYC), summing to 9.7 min.", "r²SCAN single point (6 atoms, 126 k-points): 7 s on 4 vCPUs (AMD EPYC).", "r²SCAN relaxation in a fixed cell, 3 runs (cell with vacuum): from 59 s (36 atoms, 20 k-points, 5 steps) to 5.0 min (54 atoms, 20 k-points, 22 steps) on 16 vCPUs (AMD EPYC), summing to 7.4 min.", "r²SCAN single point with band energies (54 atoms, 42 k-points, bands at 17 k-points, cell with vacuum): 2.0 min on 16 vCPUs (AMD EPYC).", "r²SCAN single point with band energies (6 atoms, 4×4×4 k-mesh, bands at 1 k-point): 5 s on 4 vCPUs (AMD EPYC).", "HSE06 single point (6 atoms, 4×4×4 k-mesh): 6 s on 16 vCPUs (AMD EPYC).", "Together these used 8.1 vCPU-hours.", "These runs were for 2 cuts of its faces together."]}}